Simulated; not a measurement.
{"formula": "Tl3Mg2PaS6", "space_group": "C2/m", "property": "effective masses", "method": {"name": "r²SCAN without spin–orbit coupling or phonons, as the bare bands' conductivity masses, averaged over each edge's carriers at 300 K", "program": "The DFT code and BoltzTraP2 26.3.1", "known_error": "We have no test on f bands, whose masses depend strongly on the functional."}, "notes": ["A carrier's mass is the harmonic mean over directions.", "The distance to the next band is the least at one k-point, among the states within 0.1 eV of the edge.", "In reality an actinide's 5f bands are much changed by spin–orbit coupling and by correlation, which are left out, so the figures for any edge that is made of them are only a rough guide.", "Coordinates of k are in the reciprocal axes of the conventional cell.", "The remaining notes are on the crystal's structure and ground state.", "Few compounds of Pa have been made, so a missing competing phase is likelier than usual.", "The gap in r²SCAN is typically 20 to 30% too narrow, by our tests.", "With spin–orbit coupling a gap in r²SCAN is usually too narrow, so it needn't be nearer the real one than the gap without."], "caution": "Some of these results are doubtful; see the notes after them.", "structure": {"cell": {"a": 6.679, "b": 11.573, "c": 7.853, "beta": 106.41}, "sites": [["Tl", "2a", 0, 0, 0], ["Tl", "4g", 0, 0.332, 0], ["Mg", "4h", 0, 0.1666, 0.5], ["Pa", "2d", 0, 0.5, 0.5], ["S", "4i", 0.2317, 0, 0.6931], ["S", "8j", 0.2304, 0.3337, 0.6917]], "relaxed_in": "r²SCAN", "starting_structure": "a calculated one from the Alexandria database"}, "values": {"electron_mass_mₑ": 2.5, "electron_masses_by_direction_mₑ": {"at 6° from the normal to the ab plane": 1.6, "at 6° from a": 3.5, "along b": 3.6}, "electron_density_of_states_mass_mₑ": 3.4, "effective_density_of_conduction_states_at_300_K_per_cm3": 1.6e+20, "conduction_bottom_at": "zone-boundary point k = (0, 1, 0)", "distance_to_the_next_conduction_band_eV": 0.1, "hole_mass_mₑ": 0.74, "hole_masses_by_direction_mₑ": {"normal to the ab plane": 0.32, "along a": 1.9, "along b": 2.3}, "hole_density_of_states_mass_mₑ": 1.1, "effective_density_of_valence_states_at_300_K_per_cm3": 2.9e+19, "valence_top_at": "zone-boundary point k = (0, 0, 0.5)", "distance_to_the_next_valence_band_eV": 0.52}, "ground_state": {"method": "r²SCAN", "program": "dft", "energy_above_hull_meV_per_atom": 0, "magnetic_order": "none"}, "notes_on_the_results": {"notes": ["HSE06 puts the conduction bottom at zone-boundary point k = (0.5, 0.5, −0.5), so the electrons' masses may differ from these."]}, "run_times": {"this_property": ["r²SCAN single point with band energies, 6 runs (12 atoms, 40 k-points): from 6 s (bands at 55 k-points) to 16 s (bands at 320 k-points) on 16 vCPUs, summing to 76 s.", "BoltzTraP2, band interpolation and Boltzmann transport (12 atoms, 5 bands, 623 irreducible k-points): 25 s on 4 vCPUs (AMD EPYC).", "Together these used 22 vCPU-minutes."]}}